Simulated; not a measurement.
{"formula": "Rb6Au2S", "space_group": "Pnnm", "property": "relaxed structure and formation energy", "method": {"name": "r²SCAN", "program": "our DFT code", "known_error": "On alloys and other crystals with few anions or none in our tests, it missed measured formation enthalpies by 0.05 eV per atom and volumes by 1.5% on average. Its competing phases and elements may have used any of our builds. Put on one zero, their energies agreed within 0.13 meV per atom in nine of ten, but about one magnetic run in fifty ended in another state."}, "notes": ["A learned potential took the relaxation's first steps, and DFT finished it. No distortion of lower symmetry was looked for, except any that an order of spins or orbitals brings, so the crystal may be unstable against one.", "The values with spin–orbit coupling rest on a further run, with no atom moved. All the others leave it out. In our tests on six compounds, our DFT code and VASP differed by 0.01 eV per atom on average in the coupling's effect on the formation energy.", "The hull is built from a list of measured and predicted phases of these elements, in the same method. Most of those were relaxed by a learned potential and then loosely by DFT, which in a few left the potential's cell as it was.", "In our tests the cohesive energies of 22 transition metals missed by 0.4 eV per atom on average, and a compound carries its elements' errors in proportion.", "A label such as Rb1 counts that element's sites, in the structure's order.", "The formation energy is relative to bcc Rb, fcc Au and orthorhombic S₈.", "Our list of phases has no other structure of this formula, so none was compared."], "caution": "Some of these results are doubtful; see the notes after them.", "values": {"formation_energy_eV_per_atom": -0.481, "energy_above_hull_meV_per_atom": 75, "cohesive_energy_eV_per_atom": 2.07, "band_gap_eV": 0.0, "states_at_fermi_level_per_eV_per_atom": 0.28, "unenhanced_sommerfeld_coefficient_mJ_per_K2_per_mol_of_atoms": 0.66, "density_g_per_cm3": 3.09, "volume_Å3_per_atom": 56.04, "magnetic_order": "none", "formation_energy_with_spin_orbit_eV_per_atom": -0.456, "band_gap_with_spin_orbit_eV": 0.0, "states_at_fermi_level_with_spin_orbit_per_eV_per_atom": 0.28, "dimensions_of_bonding": 3, "is_polar": false, "nearest_neighbours_Å": {"Rb–S": 3.21, "Rb–Au": 3.48}, "neighbours": {"Rb1": "1 S at 3.22 Å and 2 Au at 3.50 Å", "Rb2": "1 S at 3.21 Å and 2 Au at 3.48 and 3.49 Å", "Au": "6 Rb (2 at 3.48, 2 at 3.49 and 2 at 3.50 Å) [octahedron, angles 79 to 99°]", "S": "6 Rb (4 at 3.21 and 2 at 3.22 Å) [SRb₆ octahedron]"}, "lowest_mixture_of_other_formulas": [{"formula": "Rb5Au3", "space_group": "P4/ncc", "share_of_atoms": 0.593, "formation_energy_eV_per_atom": -0.255, "structure_is_from": "Alexandria"}, {"formula": "Rb2S", "space_group": "Fm-3m", "share_of_atoms": 0.333, "formation_energy_eV_per_atom": -1.212, "structure_is_from": "the Materials Project"}, {"formula": "Rb", "share_of_atoms": 0.074}], "energy_above_that_mixture_meV_per_atom": 75}, "structure": {"cell": {"a": 8.333, "b": 8.509, "c": 14.226}, "sites": [["Rb", "4g", 0.2079, 0.1812, 0], ["Rb", "8h", 0.2256, 0.6589, 0.1563], ["Au", "4e", 0, 0, 0.1845], ["S", "2c", 0, 0.5, 0]], "relaxed_in": "r²SCAN", "before_relaxation": {"source": "a calculated one from the Alexandria database", "space_group": "P2_1/c", "cell": {"a": 8.629, "b": 8.255, "c": 16.836, "beta": 120.58}, "sites": [["Rb", "4e", 0.0022, 0.2224, 0.8439], ["Rb", "4e", 0.3099, 0.2322, 0.1512], ["Rb", "4e", 0.3167, 0.7125, 0.5012], ["Au", "4e", 0.3175, 0.5026, 0.3157], ["S", "2a", 0, 0, 0]]}}, "notes_on_the_results": {"notes": ["The states at the Fermi level are averaged over about 0.1 eV. Its bands overlap so little that this average may be what gives it most of them, so they and the Sommerfeld coefficient are only rough.", "The crystal's relaxation began in space group P2_1/c with 18 atoms in the primitive cell, and ended within 0.03 Å of the higher symmetry of space group Pnnm.", "No moments survive from a start with parallel spins.", "It has no gap, as the valence and conduction bands overlap, by at least 0.08 eV.", "With spin–orbit coupling it has no gap, as the valence and conduction bands overlap by at least 0.09 eV. Without it there is none, as they overlap by at least 0.08 eV. The two overlaps come from different k-points, so a change in them needn't all be the coupling's."]}, "run_times": {"relaxation_and_ground_state": ["The learned potential PET-MAD, first guess at the structure, which DFT may not use (18 atoms): 10 s on 4 vCPUs (AMD EPYC).", "Our DFT code, r²SCAN single point (18 atoms, 12 k-points, spin-polarised): 1.7 min on 4 vCPUs (Intel Xeon).", "Our DFT code, r²SCAN single point, 2 runs (18 atoms, 36 k-points, light settings): 18 s and 24 s (spin-polarised) on 16 vCPUs (Intel Xeon).", "Our DFT code, r²SCAN relaxation, 3 runs (18 atoms): from 27 s (24 k-points, 8 steps) to 32 s (90 k-points, 2 steps) on 16 vCPUs (Intel Xeon), summing to 90 s.", "Our DFT code, r²SCAN single point with band energies, 3 runs (18 atoms, 48 k-points): from 19 s (bands at 20 k-points) to 2.0 min (bands at 91 k-points) on 16 vCPUs (Intel Xeon), summing to 2.9 min.", "Our DFT code, r²SCAN single point with density of states (18 atoms, 18 k-points, 144-point k-mesh for the density of states): 52 s on 16 vCPUs (Intel Xeon).", "Our DFT code, r²SCAN+SOC single point with density of states (18 atoms, 18 k-points, 144-point k-mesh for the density of states): 9.7 min on 16 vCPUs (Intel Xeon).", "Our DFT code, r²SCAN+SOC single point with band energies (18 atoms, 18 k-points, bands at 15 k-points): 41 s on 16 vCPUs (Intel Xeon).", "Together these used 4.5 vCPU-hours."]}}